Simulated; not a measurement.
{"formula": "NiCu", "space_group": "P4/nmm", "property": "optical response and colour of a metal", "method": {"name": "r²SCAN", "program": "dft", "known_error": "In our tests on 21 metals, its reflectance near 633 nm missed the measured one by 4 percentage points in the median, but by 19 to 28 in copper, TiN and AuAl₂, and in an earlier test by 38 in VN."}, "notes": ["The spectrum is that of independent particles, without local fields or spin–orbit coupling. The free electrons' damping isn't calculated, but taken as 0.1 eV. The transitions between bands are smeared by 0.1 eV, and their lifetimes, which would smooth peaks and dips, are left out.", "A reflectance is a flat surface's at normal incidence, and the colour is that of its mirror reflection in daylight. They and ε are means over polarisations. The film is free-standing and has that mean ε, and the sunlight is AM1.5G. The sphere is far smaller than the wavelength, and a value for a range is a mean over photon energy.", "r²SCAN puts the filled d bands of Cu too high, so any transitions from them begin too low, in a true metal by some tenths of an eV. These are the figures of the magnetic order that is given, and can change much with that order. The plasma energy and colour can be far off if the moments are false.", "The lowest plasmon is taken as the first energy at which ε₁ rises through zero with an ε₂ under 2, or under 5 if that zero is sharp. The strongest peak of energy loss can lie far higher.", "The remaining notes are on the crystal's structure and ground state.", "r²SCAN can give a metal moments that are too large, or that the real one lacks, and can choose the wrong order."], "caution": "The crystal's structure or ground state is in some doubt; see the notes after the results.", "values": {"unscreened_plasma_energy_of_free_electrons_eV": 6.49, "least_unscreened_plasma_energy_over_polarisations_eV": 6.33, "polarisation_of_plasmon_and_onset": "none, as they are those of the mean ε", "lowest_plasmon_eV": 4.85, "interband_onset_eV": null, "width_of_clear_window_above_plasmon_eV": 0.0, "reflectance_percent": {"450 nm": 60, "550 nm": 66, "633 nm": 70, "650 nm": 70}, "permittivity_at_633_nm": {"ε1": -14, "ε2": 18}, "interband_ε2": {"0.5 eV": 60, "0.75 eV": 45, "1 eV": 34, "1.25 eV": 30, "1.5 eV": 24, "2 eV": 16, "3 eV": 9.9, "5 eV": 4.6}, "plasmonic_quality_−ε1/ε2_at_633_nm": 0.78, "colour_CIELAB": {"L*": 85, "a*": 1, "b*": 5, "C*": 5}, "sunlight_absorbed_by_an_opaque_piece_percent": 28, "daylight_through_a_10_nm_film_percent": 25, "width_of_hyperbolic_range_eV": 0.0, "absorption_of_a_small_sphere_in_water_um2_per_um3": {"400 to 700 nm": 18, "700 to 1350 nm": 3.7}, "mean_interband_ε2_from_800_to_2500_nm": 38}, "structure": {"origin_choice": 2, "cell": {"a": 2.489, "c": 7.073}, "sites": [["Ni", "2c", 0.25, 0.25, 0.1176], ["Cu", "2c", 0.25, 0.25, 0.629]], "relaxed_in": "r²SCAN", "starting_structure": "a calculated one from the Alexandria database"}, "ground_state": {"method": "r²SCAN", "program": "dft", "energy_above_hull_meV_per_atom": 30, "magnetic_order": "ferromagnetic", "kind_of_order_is_decided_in_this_method": false}, "notes_on_the_results": {"notes": ["The free electrons' plasma energy is 6.49 eV (6.6 across c and 6.3 along c). With the transitions between bands, the lowest plasmon lies at 4.85 eV, where the mean ε₁ rises through zero and ε₂, with the free electrons' part, is 3.9. With such a loss a zero counts only if its width is under a fifth of its energy, and this one's width is 0.90 eV. By axis, the lowest plasmons are: none under 8 eV (a zero at 4.84 eV is too damped) across c and 4.87 eV along c.", "Up to 8 eV, the mean ε₂ of the transitions between bands has a local peak of 8.4 at 5.6 eV. It is already over 1 at 0.3 eV, the lowest energy that is looked at, so no onset is given. It is over 1 at the plasmon, so no clear window, in which it would stay under 1, opens there.", "At 633 nm, depending on the polarisation, it reflects 71% across c and 68% along c, a contrast of 3 points.", "Between 0.5 and 5 eV, a small sphere of it in water absorbs with its most prominent peak at 4.52 eV, where its cross-section for each volume is 98 μm² per μm³ and ε is −2.2 + 4.3i for the polarisation that absorbs most. The sphere's plasmon needs ε₁ near −3.5 and a small ε₂.", "The remaining notes are on the crystal's structure and ground state.", "The magnetic order is undecided, since the lowest states are too close to rank with confidence."]}, "run_times": {"this_property": ["r²SCAN single point with independent-particle optics (4 atoms, 4,704 k-points, 26 empty bands, spin-polarised): 19 min on 4 vCPUs (AMD EPYC)."]}}